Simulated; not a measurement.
{"formula": "LaNI", "space_group": "C2/m", "property": "refractive index and optical absorption", "method": {"name": "r²SCAN+rVV10 by independent particles, moved to HSE06's gap, without excitons, local fields, phonons or spin–orbit coupling", "program": "dft", "known_error": "In our tests on 54 crystals with direct gaps over 1.2 eV, it missed the refractive index measured below the gap by 3% on average, while Abbe numbers were about a quarter too high, and absorption near the edge was often only half the measured."}, "notes": ["Local fields would lower the index and the absorption most for light polarised perpendicular to its layers. In our tests on four layered semiconductors, that index less the one within the layers was 0.2 to 0.6 too high, so a large birefringence may be half the real one, and a small one many times too small or of the wrong sign. If p, d or f levels of I form a band edge, spin–orbit coupling mixes them, which can brighten a weak or forbidden transition, though not one that parity forbids, and can shrink the spread between polarisations. r²SCAN+rVV10 misplaces the f levels of La, so the transitions from or to them are unreliable.", "The onsets share the error of HSE06's gap. In our tests on 150 semiconductors to which it gave 1 to 4 eV, HSE06 missed the measured gap by 0.3 eV on average, and was up to about 1 eV too narrow in ionic ones.", "Coordinates of k are in the reciprocal axes of the conventional cell."], "caution": "The crystal's structure or ground state is in some doubt; see the notes after the results.", "values": {"refractive_index_at_long_wavelengths": 2.52, "electronic_permittivity": 6.33, "refractive_index_at_589_nm": 2.75, "refractive_index_at_589_nm_by_polarisation": {"perpendicular to the ab plane": 2.55, "along a": 2.8, "along b": 2.92}, "birefringence_at_long_wavelengths": 0.224, "birefringence_at_589_nm": 0.378, "abbe_number": null, "onset_of_direct_absorption_at_1_per_μm_eV": 1.76, "onset_above_band_gap_eV": 0.5, "onset_of_direct_absorption_at_10_per_μm_eV": 2.82, "direct_absorption_at_589_nm_per_μm": 6.2, "efficiency_of_an_ideal_solar_cell_0.5_μm_thick_by_direct_absorption_percent": 21.2}, "structure": {"cell": {"a": 7.643, "b": 3.951, "c": 10.77, "beta": 102.38}, "sites": [["La", "4i", 0.0991, 0, 0.374], ["N", "4i", 0.4077, 0, 0.4743], ["I", "4i", 0.2919, 0, 0.8376]], "relaxed_in": "r²SCAN+rVV10", "starting_structure": "a calculated one from the Alexandria database"}, "ground_state": {"method": "r²SCAN+rVV10", "program": "dft", "energy_above_hull_meV_per_atom": 36, "magnetic_order": "none"}, "notes_on_the_results": {"notes": ["Every transition is moved up by 0.45 eV, which makes the least direct gap 1.37 eV, as in HSE06. The band gap in HSE06 is 1.26 eV, and without phonons nothing is absorbed between the two.", "The transition across r²SCAN+rVV10's least direct gap, at the zone-boundary point k = (1, 0, 0), is forbidden or nearly so: its Kane energy 2|p|²/m is under 0.01 eV. The first transition at that point whose mean Kane energy is 1 eV or more lies 1.67 eV higher.", "Direct absorption that is under 1 per μm, but can still matter in a thick piece, begins at the least direct gap of 1.37 eV.", "Some polarisation reaches 1 per μm at 1.70 eV, and at 2.90 eV all of them do, a spread of 1.20 eV. The first polarisation lies along b and the last nearly perpendicular to the ab plane, 90° apart.", "Up to 8 eV, the mean ε₂, smoothed by 0.1 eV, has 5 peaks, of which the lowest in energy and the most prominent are 1.5 at 2.1 eV, 5.2 at 3.6 eV, 7.0 at 4.7 eV and 5.9 at 6.4 eV.", "Light of 589 nm lies above the direct gap, so the index there is the real part of a complex one, which we haven't tested and which can change fast with the wavelength. The mean index doesn't rise from 656 nm to 486, where it is 2.87 and 2.81, so it has no Abbe number.", "Sunlight (AM1.5G) offers 37.0 mA/cm² above the band gap of 1.26 eV, of which a film 500 nm thick on a mirror, with no reflection at its front, absorbs 24.1 by direct transitions. With only the radiative loss of a perfect absorber with that gap, a film's efficiency would be 21.2%.", "The remaining notes are on the crystal's structure and ground state.", "At its size, the gap in r²SCAN+rVV10 is typically 20 to 40% too narrow, by our tests, and can be under half the real one."]}, "run_times": {"this_property": ["HSE06 single point with band energies (6 atoms, 98 k-points, bands at 5 k-points): 25 s on 16 vCPUs (Intel Xeon).", "r²SCAN+rVV10 single point with independent-particle optics (6 atoms, 200 k-points, 100-point k-mesh for the optics, 87 bands, k·p interpolation between the k-points): 73 s on 4 vCPUs (Intel Xeon).", "r²SCAN+rVV10 single point with independent-particle optics (6 atoms, 200 k-points, 1 k-point for the optics, 34 empty bands): 38 s on 4 vCPUs (Intel Xeon).", "Together these used 14 vCPU-minutes."]}}